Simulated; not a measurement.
{"formula": "Cs3PbZn2F9", "space_group": "P-3m1", "property": "refractive index and optical absorption", "method": {"name": "r²SCAN with spin–orbit coupling, by independent particles, with the shift that would give HSE06's gap without the coupling, and without excitons, local fields or phonons", "program": "dft", "known_error": "In our tests it missed 15 measured gaps of compounds of Tl, Pb or Bi by 0.4 eV on average, mostly too low, and eight refractive indices were 4% too high."}, "notes": ["Each transition is smeared by 0.1 eV, which limits how well an onset is placed.", "In our tests on five halides of Tl or Pb, HSE06's gap with the coupling was 0.4 to 1.0 eV narrower than the measured one.", "The remaining notes are on the crystal's structure and ground state.", "Without spin–orbit coupling, the gap in r²SCAN of a halide of Tl or Pb is typically about 10% too narrow.", "With spin–orbit coupling a gap in r²SCAN is usually too narrow, so it needn't be nearer the real one than the gap without."], "structure": {"cell": {"a": 6.202, "c": 7.662}, "sites": [["Cs", "1a", 0, 0, 0], ["Cs", "2d", "1/3", "2/3", 0.3271], ["Pb", "1b", 0, 0, 0.5], ["Zn", "2d", "1/3", "2/3", 0.851], ["F", "3e", 0.5, 0, 0], ["F", "6i", 0.1815, 0.8185, 0.6914]], "relaxed_in": "r²SCAN", "starting_structure": "a calculated one from the Alexandria database"}, "values": {"refractive_index_at_long_wavelengths": 1.66, "electronic_permittivity": 2.74, "refractive_index_at_589_nm": 1.68, "birefringence_at_long_wavelengths": 0.002, "birefringence_at_589_nm": 0.002, "abbe_number": 46, "onset_of_direct_absorption_at_1_per_μm_eV": 5.65, "onset_above_band_gap_eV": 0.51, "onset_of_direct_absorption_at_10_per_μm_eV": 5.65, "direct_absorption_at_589_nm_per_μm": 0, "efficiency_of_an_ideal_solar_cell_0.5_μm_thick_by_direct_absorption_percent": 0.0}, "ground_state": {"method": "r²SCAN", "program": "dft", "energy_above_hull_meV_per_atom": 17, "magnetic_order": "none"}, "notes_on_the_results": {"notes": ["Every transition is moved up by 0.99 eV, which without the coupling would make the least direct gap 6.42 eV, as in HSE06. The coupling narrows r²SCAN's least direct gap by 0.78 eV, to 4.65 eV, which the shift makes 5.65 eV. It narrows r²SCAN's band gap by 0.49 eV, and the same change turns the 5.63 eV in HSE06 into 5.14 eV.", "Up to 13 eV, the mean ε₂, smoothed by 0.1 eV, has peaks of 2.1 at 5.9 eV, 2.4 at 7.1 eV, 1.7 at 7.9 eV and 1.6 at 9.2 eV.", "Without the coupling, by the same functional and shift, absorption would reach 1 per μm at 6.42 eV, which is 0.79 eV above its band gap of 5.63 eV; the index at 589 nm would be 1.66; the Abbe number would be 51.4; a film's efficiency would be 0.0%."]}, "run_times": {"this_property": ["HSE06 single point with band energies (15 atoms, 18 k-points, bands at 2 k-points): 15 s on 16 vCPUs (Intel Xeon).", "r²SCAN+SOC single point with band energies (15 atoms, 36 k-points, with a search for the band edges over many further k-points): 8 s on 16 vCPUs (Intel Xeon).", "r²SCAN+SOC single point with independent-particle optics (15 atoms, 72 k-points, 4,608-point k-mesh for the optics, 232 bands): 15 min on 16 vCPUs (Intel Xeon).", "r²SCAN single point with independent-particle optics (15 atoms, 72 k-points, 4,608-point k-mesh for the optics, 116 bands): 2.2 min on 16 vCPUs (Intel Xeon).", "r²SCAN single point with independent-particle optics (15 atoms, 100 k-points, 116 bands, k·p interpolation between the k-points): 63 s on 4 vCPUs (Intel Xeon).", "Together these used 4.6 vCPU-hours."]}}